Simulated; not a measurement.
{"formula": "Ni2HfSn", "space_group": "Fm-3m", "property": "phonon-limited electrical resistivity", "method": {"name": "Harmonic phonons and their coupling to the electrons by linear response in PBEsol, with spin–orbit coupling, and then the Boltzmann equation, whose result our own script scales to the converged plasma energy", "program": "dft", "known_error": "In our tests on 16 heavy metals it gave 0.6 to 1.3 times the measured resistivities, and typically 0.85 times."}, "notes": ["The mesh of phonons stands for a supercell 13 Å wide. The electrons' smearing of 0.4 eV, with which the phonons were calculated, can hide a weak charge-density wave. For the sums over the Fermi surface, the phonons and their coupling were interpolated onto a much denser mesh.", "The wire is a square one along an edge of the cubic cell, whose walls scatter every electron diffusely. Wires in other directions may differ: in our two tests on cubic metals, they gave up to 7% more in NiAl, and about twice as much in ReO₃.", "In our tests on 19 superconductors, which were without spin–orbit coupling, λ in PBEsol missed the value inferred from experiment by a factor of 1.4 on average.", "It's in PBEsol since we don't run r²SCAN's linear response with spin–orbit coupling.", "The remaining notes are on the crystal's structure and ground state.", "A real form can lie above another if it is made at high pressure or temperature. DFT can also misrank two forms, as r²SCAN puts rutile above anatase, and hcp Co above bcc."], "caution": "Some of these results are doubtful; see the notes after them.", "structure": {"cell": {"a": 6.227}, "sites": [["Ni", "8c", 0.25, 0.25, 0.25], ["Hf", "4a", 0, 0, 0], ["Sn", "4b", 0.5, 0.5, 0.5]], "relaxed_in": "r²SCAN", "starting_structure": "a measured one from the Crystallography Open Database"}, "values": {"resistivity_300K_microohm_cm": 39, "resistivity_rise_300K_percent_per_K": 0.34, "resistivity_77K_microohm_cm": 8.2, "resistivity_of_8nm_wire_along_best_of_three_axes_300K_microohm_cm": 53, "current_weighted_mean_free_path_300K_nm": 3.8, "drude_lifetime_300K_fs": 7.4, "electronic_thermal_conductivity_by_wiedemann_franz_300K_W_per_m_K": 19, "plasma_energy_eV": 4.1, "root_mean_square_fermi_speed_1e6_m_per_s": 0.45, "states_of_both_spins_at_fermi_level_per_eV_per_atom": 0.48, "electron_phonon_coupling_lambda": 0.54, "transport_electron_phonon_coupling": 0.58, "phonon_energy_below_which_half_of_the_transport_coupling_lies_meV": 9.0, "phonon_energy_below_which_half_of_the_resistivity_at_77K_lies_meV": 8.3}, "ground_state": {"method": "r²SCAN", "program": "dft", "energy_above_hull_meV_per_atom": 71, "magnetic_order": "none"}, "notes_on_the_results": {"notes": ["The values aren't for the structure given, but for the one to which it relaxes again in PBEsol without spin–orbit coupling, where its volume is 1.3% smaller.", "In μΩ cm, the resistivity is 1207 times the transport coupling, λ_tr, over the square of the plasma energy in eV, times 0.98 for how fully 300 K excites the phonons, and times 0.97 for the rest: the current favours the states that scatter least, and the bands change within kT of the Fermi level. The rise with temperature and the value at 77 K are by Ziman's formula, which at 77 K lay 10 to 80% above the full Boltzmann equation in our tests.", "The mean free path isn't scaled to the converged plasma energy, and its convergence with the mesh for the Fermi surface wasn't checked. With an eighth of the points on the mesh for the Fermi surface, the resistivity comes out within 1%, and the wire's differs by under 1%. The full mesh's density of states is within 3% of the converged one. The phonons' own mesh wasn't refined. The phonons were calculated directly at none of the wavevectors that would double the primitive cell, so an instability there could be missed.", "The remaining notes are on the crystal's structure and ground state.", "Another structure of this formula, one from OQMD in space group P6_3/mmc, lies 25 meV per atom below the crystal."]}, "run_times": {"this_property": ["PBEsol single point (4 atoms, 5×5×5 k-mesh): 4 s on 4 vCPUs (AMD EPYC).", "PBEsol relaxation, 2 runs (4 atoms): 6 s (9×9×9 k-mesh, 5 steps) and 9 s (15×15×15 k-mesh, 4 steps) on 4 vCPUs (AMD EPYC).", "PBEsol+SOC DFPT electron–phonon coupling with its ground state, Boltzmann resistivity and Eliashberg equations (4 atoms, 9×9×9 k-mesh, 3×3×3 q-mesh, 22×22×22 fine k- and q-mesh): 22 min on 60 vCPUs (Intel Xeon).", "Together these used 22 vCPU-hours."]}}